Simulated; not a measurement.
{"title": "I* + H* → HI(g), at neighbouring atoms of two dimers in one row (Ge–I and Ge–H) on Si(001)-2×1", "sort": "recombinative desorption", "process": "epitaxy on Si from the vapour, or its doping, pretreatment or contamination", "equation": "I* + H* → HI(g)", "surface": "Si(001)-2×1: rows of dimers, eight to a cell. It is clean but for the reacting site. The site is neighbouring atoms of two dimers in one row (Ge and Ge), of which the first bears I and the second H. In the equation, * marks a group on the surface.", "series": [{"series": "recombinative desorption, as the reaction changes (crystal: Si; face: (001)-2×1; cover of the other sites: none; site: neighbouring atoms of two dimers in one row; site's atoms: Ge and Ge)", "what_changes": "the reaction", "here": "I* + H* → HI(g), at neighbouring atoms of two dimers in one row (Ge–I and Ge–H)"}, {"series": "recombinative desorption, as the site's atoms change (reaction: I* + H* → HI(g); crystal: Si; face: (001)-2×1; cover of the other sites: none; site: neighbouring atoms of two dimers in one row)", "what_changes": "the site's atoms", "here": "at neighbouring atoms of two dimers in one row (Ge–I and Ge–H)"}, {"series": "recombinative desorption, as the site changes (reaction: I* + H* → HI(g); crystal: Si; face: (001)-2×1; cover of the other sites: none; site's atoms: Ge and Ge)", "what_changes": "the site", "here": "at neighbouring atoms of two dimers in one row (Ge–I and Ge–H)"}, {"series": "recombinative desorption, as the cover of the other sites changes (reaction: I* + H* → HI(g); crystal: Si; face: (001)-2×1; at neighbouring atoms of two dimers in one row (Ge–I and Ge–H))", "what_changes": "the cover of the other sites", "here": "none"}], "method": {"slab": "The slab has 7 atomic layers, and was built at the bulk's r²SCAN+rVV10 lattice constants. Its lowest two layers are held, as is the underside's ending of H. The top's reconstruction and cover were chosen, and weren't tested against others. For this record DFT relaxed all but the 64 held atoms of the slab's 146 (Ge₂Si₁₁₀H₃₃I), in a periodic cell of 15.37 by 15.37 Å at 90° (2.36 nm²) that is 25 Å high.", "dft": "Plane-wave PAW DFT in our DFT code, with a cutoff of 510 eV (around which the plane waves fade out), the single k-point (0.25, 0.25), Gaussian smearing of 0.02 eV and a dipole correction. Each gas is one molecule in a box, at the same cutoff. Structures were converged on r²SCAN+rVV10's own forces, to 0.03 eV/Å unless a doubt says otherwise, by our optimiser, in which a learned potential only chooses the next point. Each energy is then a single point with a search for lower electronic states, magnetic ones included. The values in HSE06-D3(BJ), rev-vdW-DF2 and RPBE are such single points on r²SCAN+rVV10's structures, and not those methods' own minima or saddles. RPBE has no dispersion term, so can put a state that dispersion binds, as it does a large adsorbed molecule, far too high.", "search": "Paths were searched with the potential PET-MAD (PET-MAD-S 1.6, learned from r²SCAN without spin), with D3(BJ) added. From 1 choice of reacting atoms it relaxed 240 poses with the bonds half made, tried to climb from 4 of them to saddles, and drove the bonds from 30 other starts, and found 30 paths, repeats included. One of the lowest paths was then tried in DFT. A path, or another reaction altogether, may exist.", "zero_point_terms": "They are harmonic, from the vibrations of 9 atoms at and around the reacting bonds, with all the others held. Each is for r²SCAN+rVV10's own states, and needn't suit a method whose value is between others."}, "known_errors": ["This sort of step missed our check against measurements. Against 6 measured barriers to the desorption of H₂ from Si, Ge and diamond, and of HCl and HBr from Ge, with zero-point terms added and the lowest of our mechanisms for each, r²SCAN+rVV10 was off by 0.33 eV on average (15% of their mean size), and too high in 4. On the same structures the error was 0.34 eV (15%) in HSE06-D3(BJ), 0.43 eV (19%) in rev-vdW-DF2, 0.49 eV (21%) in RPBE. Of 8 differences over 0.3 eV between those cases, r²SCAN+rVV10 had the right sign in 8, and was off by 0.63 eV (39%) on average. Most of the references rest on desorption peaks with an assumed prefactor, and are uncertain by about 15%. The largest misses, on diamond, are each for one mechanism. ", "In 94 random steps of this kind, a second search with two to four times the tries found a path more than 0.1 eV lower, or one with no barrier, in 6, where barriers averaged 1.0 eV. Six slower ones hadn't ended, and neither search can find a mechanism that wasn't among its routes.", "On our structures, mostly of non-metals, VASP's single points repeated 133 of r²SCAN+rVV10's barriers to 0.008 eV on average (1% of their mean size), and 159 reaction energies to 0.012 eV (1%). A finer k-mesh moved such values by under 0.01 eV on average (under 1%), and by 0.17 eV at most.", "Energies are electronic ones, extrapolated to no smearing, with no zero-point, thermal or entropy terms and no spin–orbit coupling. They hold for this slab and coverage, and the slab's size wasn't varied for this case."], "doubts": ["Some of these results are doubtful; see the notes after them."], "reacting_bonds": {"where_the_product's_search_began": "the two groups join and leave", "bonds_to_form": ["I145–H146"], "bonds_to_break": ["Ge15–H146"], "bonds_free_to_break_or_stay": ["Ge11–I145"]}, "outcome": "No path for this step was found, so the barrier is unknown. One search ended thus: “The path has a hump, beyond which no minimum was found.” The product is the lowest that a separate search with the potential found, relaxed by DFT.", "values": [{"quantity": "barrier", "definition": "No path was found.", "eV": null}, {"quantity": "reaction energy", "definition": "The energy of the products apart less that of the surface before the step. It's negative where the step releases energy. The surface after is the lowest of 4 relaxed forms.", "eV": {"r²SCAN+rVV10": 2.18, "HSE06-D3(BJ)": 2.19, "rev-vdW-DF2": 1.67, "RPBE": 1.28}, "agreement": "The slab's 3 methods with dispersion agree on the sign, and span 0.52 eV, or 24% of r²SCAN+rVV10's value. RPBE, without dispersion, has the same sign as r²SCAN+rVV10.", "zero_point_term_to_add_eV": {"r²SCAN+rVV10": -0.09}}], "notes": ["HSE06-D3(BJ)'s values are less sure, since the program warned of the surface before the step and the surface after the step (dispersion reference change)."], "states": {"about": "All of these are r²SCAN+rVV10's, unless a key names another method. An atom's number is its place in the cell, and a bonded neighbour is any atom within about 1.3 times the sum of the covalent radii, which at a saddle can be a mere contact. Energies count from the surface before the step, with any arriving gas far away. Stiff vibrations are the harmonic ones above 1300 cm⁻¹, of the atoms around the reacting bonds alone. Bader's charges are left out where their basins were doubtful, and on a slab with covalent bonds between like atoms, where their signs can mislead. Löwdin's are on another scale, and are too positive by the electrons that their orbitals miss, as their mean shows. Atoms' moments are Hirshfeld's. A slab's gap and edges are those of the whole thin slab at its k-points, surface states and underside included, so they aren't the material's own. Those points omit Γ, so they can overstate even the slab's gap, and serve only to compare states. Where a molecule has no bound empty level, its LUMO is a state of its box. The dipole is the whole cell's, and is positive where its positive end is on top.", "in_order": [{"state": "the surface before the step", "is": "a minimum", "energy_eV": 0.0, "lengths_Å": {"I145–H146": 3.98, "Ge15–H146": 1.53, "Ge11–I145": 2.55}, "stiff_vibrations_per_cm": [2089], "bonded_neighbours_Å": {"Ge11": "Si27 2.39, Si23 2.39, Si12 2.45, I145 2.55", "Ge15": "H146 1.53, Si27 2.39, Si31 2.39, Si16 2.44", "I145": "Ge11 2.55", "H146": "Ge15 1.53"}, "loewdin_charges_e": {"Ge11": 0.08, "Ge15": 0.06, "I145": -0.12, "H146": 0.0, "mean of all atoms": 0.04}, "moments_muB": {"cell": 0.0, "Si16": -0.57, "Si12": 0.56}, "gap_eV": {"r²SCAN+rVV10": 0.6, "HSE06-D3(BJ)": 0.96}, "band_edges_from_the_vacuum_eV": {"r²SCAN+rVV10": {"highest_filled": -5.35, "lowest_empty": -4.75}, "HSE06-D3(BJ)": {"highest_filled": -5.51, "lowest_empty": -4.55}}, "dipole_e_Å": -0.38}, {"state": "the surface after the step", "is": "a minimum", "bonded_neighbours_Å": {"Ge11": "Si12 2.45, Si27 2.46, Si23 2.46", "Ge15": "Si27 2.38, Si31 2.38, Si16 2.41"}, "loewdin_charges_e": {"Ge11": -0.16, "Ge15": 0.16, "mean of all atoms": 0.04}, "gap_eV": {"r²SCAN+rVV10": 0.67, "HSE06-D3(BJ)": 1.05}, "band_edges_from_the_vacuum_eV": {"r²SCAN+rVV10": {"highest_filled": -5.34, "lowest_empty": -4.67}, "HSE06-D3(BJ)": {"highest_filled": -5.5, "lowest_empty": -4.45}}, "dipole_e_Å": -0.28}, {"state": "the leaving gas", "is": "a molecule of HI", "lengths_Å": {"I145–H146": 1.61}, "stiff_vibrations_per_cm": [2321], "bonded_neighbours_Å": {"I145": "H146 1.61", "H146": "I145 1.61"}, "loewdin_charges_e": {"I145": -0.04, "H146": 0.11, "mean of all atoms": 0.04}, "homo_lumo_gap_eV": {"r²SCAN+rVV10": 5.62, "HSE06-D3(BJ)": 6.19}}]}, "structures": {"about": "Positions in Å of the reacting groups and the atoms that hold them, with the vacuum along +z. The slab is periodic in its plane, so two bonded atoms may be printed a cell apart. The minima and saddles are r²SCAN+rVV10's.", "the surface before the step": "Ge11 8.36 7.66 14.95; Si12 10.81 7.69 14.96; Ge15 8.42 11.54 15.04; Si16 10.86 11.56 14.94; Si23 7.79 5.64 13.78; Si27 7.77 9.64 13.75; Si31 7.78 13.45 13.75; I145 7.38 7.70 17.30; H146 7.85 11.56 16.46", "the surface after the step": "Ge11 8.28 7.67 15.41; Si12 10.58 7.69 14.56; Ge15 8.64 11.53 14.60; Si16 10.95 11.53 15.29; Si23 7.78 5.87 13.81; Si27 7.78 9.46 13.80; Si31 7.79 13.60 13.79"}, "notes_on_the_results": {"doubts": ["A further relaxation, which began with an unpaired electron on each lone dangling bond, lowered the surface before the step by 0.12 eV in r²SCAN+rVV10, and the values use that form. The way to it wasn't calculated, and any other state with two such bonds may be too high by about as much."]}, "run_times": ["relaxations with the learned potential PET-MAD and D3(BJ) (146 atoms): 119 s on 8 vCPUs (AMD EPYC).", "r²SCAN+rVV10 relaxation in our DFT code, with the learned potential PET-MAD choosing the steps, 9 runs (144 to 148 atoms): 59 to 409 s each on 16 vCPUs (AMD EPYC, Intel Xeon).", "r²SCAN+rVV10 single point in our DFT code, with a search for lower electronic states, 9 runs (144 to 146 atoms): 131 to 496 s each on 16 vCPUs (AMD EPYC, Intel Xeon, Intel Xeon 6975P-C).", "search for the step's paths with the learned potential PET-MAD and D3(BJ), 2 runs (146 atoms): 617 to 1,780 s each on 16 vCPUs (AMD EPYC).", "r²SCAN+rVV10 search for saddles and their ends in our DFT code, with the learned potential PET-MAD choosing the steps, 2 runs (146 atoms): 2,804 to 3,341 s each on 16 vCPUs (AMD EPYC).", "search for the lowest product with the learned potential PET-MAD and D3(BJ) (146 atoms): 257 s on 16 vCPUs (AMD EPYC).", "r²SCAN+rVV10 relaxation of a molecule in our DFT code, with the learned potential PET-MAD choosing the steps (2 atoms): 24 s on 8 vCPUs (Intel Xeon).", "r²SCAN+rVV10 single point of a molecule in our DFT code, with a search for lower electronic states (2 atoms): 53 s on 8 vCPUs (Intel Xeon).", "rev-vdW-DF2 single point of a molecule in our DFT code, with a search for lower electronic states (2 atoms): 19 s on 8 vCPUs (AMD EPYC).", "RPBE single point of a molecule in our DFT code, with a search for lower electronic states (2 atoms): 11 s on 8 vCPUs (AMD EPYC).", "HSE06-D3(BJ) single point of a molecule in our DFT code, with a search for lower electronic states (2 atoms): 20 s on 8 vCPUs (AMD EPYC).", "rev-vdW-DF2 single point in our DFT code, with a search for lower electronic states, 2 runs (144 to 146 atoms): 155 to 367 s each on 16 vCPUs (Intel Xeon).", "RPBE single point in our DFT code, with a search for lower electronic states, 2 runs (144 to 146 atoms): 76 to 148 s each on 16 vCPUs (AMD EPYC).", "HSE06-D3(BJ) single point in our DFT code, with a search for lower electronic states, 2 runs (144 to 146 atoms): 20 to 29 s each on one H100.", "r²SCAN+rVV10 force constants by finite differences in our DFT code, 2 runs (144 to 146 atoms): 937 to 7,178 s each on 16 vCPUs (Intel Xeon).", "r²SCAN+rVV10 force constants by finite differences in our DFT code (2 atoms): 41 s on 8 vCPUs (AMD EPYC)."]}